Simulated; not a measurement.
{"formula": "K4Pa3UO12", "space_group": "Im-3m", "property": "Bader charges", "method": {"name": "r²SCAN, with Bader's analysis of the density", "program": "our DFT code", "known_error": "In our tests on over 100 crystals, our DFT code's and VASP's mean charges of an element differed by 0.01 e in the median, and by about 0.3 e at most, in perchlorates, where our DFT code's match a calculation with all the electrons."}, "notes": ["A Bader charge is not an oxidation state: in a salt it's usually smaller, and in an alloy it also counts how the atoms share the space.", "Our own script averages the atoms' charges, and gives any maximum of the density on a bond between two like atoms of a non-metal or metalloid to those atoms.", "The values leave out spin–orbit coupling.", "The remaining notes are on the crystal's structure and ground state.", "Few compounds of Pa have been made, so a missing competing phase is likelier than usual.", "A partly filled 5f shell has several states in r²SCAN, and a calculation can end in one that is up to 0.1 eV per atom above the lowest, with another gap and another ranking of the magnetic orders.", "The ground state's moments on uranium are the spins alone, without the orbital moments that spin–orbit coupling brings. The real moments on uranium, and their order, may be quite different, or they may vanish.", "r²SCAN puts the filled 5f levels of uranium too high and the empty ones too low, so the real gap may be much wider than r²SCAN's, as it was by 1.5 to 2 eV in our tests of three dioxides.", "With spin–orbit coupling a gap in r²SCAN is usually too narrow, so it needn't be nearer the real one than the gap without.", "r²SCAN can choose the wrong magnetic order, or give one to a crystal that really has none."], "caution": "The crystal's structure or ground state is in some doubt; see the notes after the results.", "values": {"mean_charges_e": {"K": 0.86, "Pa": 2.96, "U": 2.81, "O": -1.26}, "mean_basin_volumes_Å3": {"K": 18.8, "Pa": 15.6, "U": 15.4, "O": 15.9}}, "structure": {"cell": {"a": 8.687}, "sites": [["K", "8c", 0.25, 0.25, 0.25], ["Pa", "6b", 0, 0.5, 0.5], ["U", "2a", 0, 0, 0], ["O", "12d", 0.25, 0, 0.5], ["O", "12e", 0.2486, 0, 0]], "relaxed_in": "r²SCAN", "starting_structure": "a calculated one from the Alexandria database"}, "ground_state": {"method": "r²SCAN", "program": "our DFT code", "energy_above_hull_meV_per_atom": 1, "magnetic_order": "ferromagnetic", "kind_of_order_is_decided_in_this_method": false}, "notes_on_the_results": {"notes": ["The remaining notes are on the crystal's structure and ground state.", "The magnetic order is undecided, since the lowest states are too close to rank with confidence. The spins lie 7.5 Å or more apart and hardly couple, so they would be paramagnetic at all but the lowest temperatures."]}, "run_times": {"this_property": ["Our DFT code, r²SCAN single point with Bader charges (20 atoms, 6×6×6 k-mesh, spin-polarised): 31 s on 16 vCPUs (Intel Xeon)."]}}